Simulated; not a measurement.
{"formula": "Pb2MnV2O8(OH)", "space_group": "P2_1/m", "property": "electronic permittivity and Born charges", "method": {"name": "HSE06 perturbation theory, with the ions held, on the structure from r²SCAN+U (U = 1.7 eV on Mn and 1 eV on V), in its magnetic order", "program": "dft", "known_error": "In our tests of HSE06 on 15 magnetic insulators, beside four in which it gave no value or didn't finish, the electronic permittivity was typically 6% from the measured one, and no crystal's mean error was much over 10%, except in two compounds of Eu, whose values were 20 and 51% too high, but no tested crystal was molecular or hydrogen-bonded."}, "notes": ["The indices and the reflectance, at normal incidence, hold well below the gap and above the vibrations, and the polarisability is by Clausius and Mossotti's relation. A single permittivity is a mean over directions, and the single index and the reflectance follow from the mean electronic permittivity. The principal indices are listed lowest first, and the birefringence is their spread.", "Tensors have x along a and y in the plane of a and b, and a Born tensor is that of the atom at its site's listed position, with a row for each direction of the field. An element's sites are numbered in the structure's order.", "The values leave out spin–orbit coupling.", "The remaining notes are on the crystal's structure and ground state.", "In our tests on oxides, the gap in r²SCAN with a U missed measured ones by 0.5 eV on average, and was about as often too wide as too narrow.", "r²SCAN+U can choose the wrong magnetic order, or give one to a crystal that really has none."], "caution": "Some of these results are doubtful; see the notes after them.", "values": {"electronic_permittivity": 4.68, "refractive_index": 2.16, "principal_refractive_indices": [2.112, 2.115, 2.261], "birefringence": 0.149, "reflectance_below_the_gap": 0.135, "electronic_polarisability_Å3_per_formula_unit": 25.6, "electronic_permittivity_tensor": [[4.48, 0, -0.12], [0, 4.47, 0], [-0.12, 0, 5.09]], "born_charges_e": [{"site": "Pb1", "mean": 3.54, "tensor": [[3.37, 0, -0.14], [0, 3.46, 0], [0.15, 0, 3.77]]}, {"site": "Pb2", "mean": 3.77, "tensor": [[4.02, 0, -0.26], [0, 3.1, 0], [-0.65, 0, 4.18]]}, {"site": "Mn", "mean": 3.71, "tensor": [[3.19, 0.33, -0.39], [-0.91, 3.55, 0.77], [-0.47, 0.48, 4.39]]}, {"site": "V1", "mean": 4.28, "tensor": [[3.88, 0, -0.36], [0, 4.21, 0], [0.5, 0, 4.74]]}, {"site": "V2", "mean": 4.05, "tensor": [[3.63, 0, 0.45], [0, 3.88, 0], [0, 0, 4.65]]}, {"site": "O1", "mean": -2.2, "tensor": [[-3.39, 0, -1.06], [0, -1.31, 0], [-1.44, 0, -1.9]]}, {"site": "O2", "mean": -2.25, "tensor": [[-2.8, 0, -1.12], [0, -1.16, 0], [-1.41, 0, -2.78]]}, {"site": "O3", "mean": -2.01, "tensor": [[-2.39, 0, 1.02], [0, -0.71, 0], [1.31, 0, -2.92]]}, {"site": "O4", "mean": -1.87, "tensor": [[-2.0, 0, -0.14], [0, -2.09, 0], [-0.13, 0, -1.52]]}, {"site": "O5", "mean": -2.04, "tensor": [[-3.34, 0, 1.55], [0, -0.74, 0], [1.66, 0, -2.04]]}, {"site": "O6", "mean": -2.39, "tensor": [[-1.37, 0.23, 0.54], [0.2, -2.75, 1.44], [0.38, 1.49, -3.05]]}, {"site": "O7", "mean": -2.5, "tensor": [[-1.57, -0.47, -0.06], [-0.39, -3.47, -1.04], [0.1, -1.47, -2.46]]}, {"site": "H", "mean": 0.8, "tensor": [[1.71, 0, -0.48], [0, 0.23, 0], [-0.48, 0, 0.46]]}]}, "structure": {"cell": {"a": 7.692, "b": 6.221, "c": 8.684, "beta": 110.64}, "sites": [["Pb", "2e", 0.2791, 0.25, 0.7498], ["Pb", "2e", 0.6646, 0.25, 0.577], ["Mn", "2a", 0, 0, 0], ["V", "2e", 0.0357, 0.25, 0.3356], ["V", "2e", 0.4488, 0.25, 0.1736], ["O", "2e", 0.2123, 0.25, 0.0661], ["O", "2e", 0.263, 0.25, 0.4536], ["O", "2e", 0.5523, 0.25, 0.0321], ["O", "2e", 0.8348, 0.25, 0.9248], ["O", "2e", 0.916, 0.25, 0.4622], ["O", "4f", 0.0187, 0.5178, 0.7872], ["O", "4f", 0.4835, 0.5289, 0.6984], ["H", "2e", 0.7349, 0.25, 0.9731]], "relaxed_in": "r²SCAN+U (U = 1.7 eV on Mn and 1 eV on V)", "starting_structure": "a measured one from the Crystallography Open Database"}, "ground_state": {"method": "r²SCAN+U", "program": "dft", "energy_above_hull_meV_per_atom": 0, "magnetic_order": "ferromagnetic", "kind_of_order_is_decided_in_this_method": false}, "notes_on_the_results": {"notes": ["Where the gap without exact exchange is narrow or closed, as it is here, HSE06's electronic permittivity can be far off. In our test on PbS, as HSE06 relaxed it, it was 24% too low.", "The structure's stability wasn't tested in HSE06. In r²SCAN+U a vibration at Γ is imaginary, at 27i cm⁻¹.", "The remaining notes are on the crystal's structure and ground state.", "The magnetic order is undecided, since the lowest states are too close to rank with confidence."]}, "run_times": {"this_property": ["HSE06 single point (30 atoms, 24 k-points, spin-polarised): 7.7 min on 16 vCPUs (Intel Xeon).", "HSE06 DFPT permittivity and Born charges with their ground state (30 atoms, 24 k-points, further k-points of its own for the field's response, spin-polarised): 16 min on 32 vCPUs (Intel Xeon).", "Together these used 10 vCPU-hours."]}}